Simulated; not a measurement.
{"formula": "Sr3RhZn", "space_group": "Pmmn", "property": "electric field gradients and quadrupole couplings", "method": {"name": "r²SCAN", "program": "dft", "known_error": "In our tests on 74 crystals, 83 quadrupole couplings of various elements lay typically 10% from the measured ones, and within 25% four times in five, though small ones can be far off."}, "notes": ["The gradients are for atoms at rest. Vzz is the tensor's principal value of largest size. A coupling is the size of eQVzz/h, for the isotope's tabulated quadrupole moment Q (Stone, IAEA, INDC(NDS)-0833, 2021). A site's number counts its element's sites in the structure's order."], "caution": "Some of these results are doubtful; see the notes after them.", "structure": {"origin_choice": 2, "cell": {"a": 4.387, "b": 10.529, "c": 7.136}, "sites": [["Sr", "2a", 0.25, 0.25, 0.2096], ["Sr", "4e", 0.25, 0.0634, 0.7599], ["Rh", "2b", 0.25, 0.75, 0.0965], ["Zn", "2b", 0.25, 0.75, 0.4398]], "relaxed_in": "r²SCAN", "starting_structure": "a calculated one from the Alexandria database"}, "values": {"sites": {"Sr1": {"Vzz_1e21_V_per_m2": 8.51, "asymmetry": 0.2, "isotope": "87Sr", "quadrupole_coupling_size_MHz": 62.8, "highest_NQR_line_MHz": 10.4}, "Sr2": {"Vzz_1e21_V_per_m2": -3.13, "asymmetry": 0.76, "isotope": "87Sr", "quadrupole_coupling_size_MHz": 23.1, "highest_NQR_line_MHz": 3.66}, "Rh": {"Vzz_1e21_V_per_m2": 3.65, "asymmetry": 0.45}, "Zn": {"Vzz_1e21_V_per_m2": -5.31, "asymmetry": 0.38, "Vzz_axis": "along c (towards a neighbouring Rh)", "isotope": "67Zn", "quadrupole_coupling_size_MHz": 15.7, "highest_NQR_line_MHz": 4.58}}}, "ground_state": {"method": "r²SCAN", "program": "dft", "energy_above_hull_meV_per_atom": 80, "magnetic_order": "none"}, "notes_on_the_results": {"notes": ["At Sr1, Sr2 and Rh, a coarser mesh of k-points may change the gradient by up to a quarter, or by 0.04 × 10²¹ V/m² where it is small."]}, "run_times": {"this_property": ["r²SCAN single point with electric field gradients, 2 runs (10 atoms): 8 s (600 k-points) and 22 s (1,248 k-points) on 16 vCPUs (AMD EPYC)."]}}